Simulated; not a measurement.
{"formula": "Ba6Nb2O11", "space_group": "P1", "property": "relaxed structure and formation energy", "method": {"name": "r²SCAN", "program": "dft", "known_error": "On oxides and halides in our tests, it missed measured formation enthalpies by 0.07 eV per atom and volumes by 1% on average. Its competing phases and elements may have used any of our builds. Put on one zero, their energies agreed within 0.13 meV per atom in nine of ten, but about one magnetic run in fifty ended in another state."}, "notes": ["A learned potential took the relaxation's first steps, and DFT finished it. No distortion of lower symmetry was looked for, except any that an order of spins or orbitals brings, so the crystal may be unstable against one.", "The hull is built from a list of measured and predicted phases of these elements, in the same method. Most of those were relaxed by a learned potential and then loosely by DFT, which in a few left the potential's cell as it was.", "In our tests the cohesive energies of 22 transition metals missed by 0.4 eV per atom on average, and a compound carries its elements' errors in proportion.", "A label such as Ba1 counts that element's sites, in the structure's order.", "The formation energy is relative to bcc Ba, bcc Nb and O₂ molecules.", "Our list of phases has no other structure of this formula, so none was compared.", "In a wide-gap oxide of Ti, V, Nb, Ta, Mo or W, the gap in r²SCAN is typically 0 to 15% below the measured edge of absorption, by our tests."], "structure": {"cell": {"a": 6.188, "b": 6.196, "c": 20.402, "alpha": 91.09, "beta": 97.44, "gamma": 119.54}, "sites": [["Ba", "1a", 0, 0, 0], ["Ba", "1a", 0.0391, 0.4949, 0.6838], ["Ba", "1a", 0.1097, 0.0774, 0.1837], ["Ba", "1a", 0.1797, 0.0384, 0.3732], ["Ba", "1a", 0.2681, 0.6294, 0.8735], ["Ba", "1a", 0.3885, 0.1807, 0.7159], ["Ba", "1a", 0.4752, 0.7615, 0.2161], ["Ba", "1a", 0.5282, 0.7223, 0.4058], ["Ba", "1a", 0.6174, 0.2939, 0.9053], ["Ba", "1a", 0.659, 0.8078, 0.5894], ["Ba", "1a", 0.7249, 0.3666, 0.0888], ["Ba", "1a", 0.9385, 0.4379, 0.5006], ["Nb", "1a", 0.2952, 0.1173, 0.5447], ["Nb", "1a", 0.3641, 0.6821, 0.0447], ["Nb", "1a", 0.7561, 0.3992, 0.2947], ["Nb", "1a", 0.8281, 0.8347, 0.7946], ["O", "1a", 0.0058, 0.5313, 0.3712], ["O", "1a", 0.0275, 0.4567, 0.9885], ["O", "1a", 0.1259, 0.8378, 0.6024], ["O", "1a", 0.1973, 0.9927, 0.8256], ["O", "1a", 0.1991, 0.7991, 0.1048], ["O", "1a", 0.2346, 0.3456, 0.6014], ["O", "1a", 0.3136, 0.4092, 0.1038], ["O", "1a", 0.3648, 0.8955, 0.4895], ["O", "1a", 0.4165, 0.9578, 0.9868], ["O", "1a", 0.4411, 0.4004, 0.2946], ["O", "1a", 0.4591, 0.6219, 0.7634], ["O", "1a", 0.4641, 0.387, 0.4854], ["O", "1a", 0.5226, 0.5571, 0.985], ["O", "1a", 0.5734, 0.0609, 0.3259], ["O", "1a", 0.6245, 0.2343, 0.6042], ["O", "1a", 0.7032, 0.9018, 0.0988], ["O", "1a", 0.7678, 0.9583, 0.8715], ["O", "1a", 0.8066, 0.2653, 0.2181], ["O", "1a", 0.8288, 0.5202, 0.7948], ["O", "1a", 0.8851, 0.738, 0.2636], ["O", "1a", 0.8872, 0.01, 0.7181], ["O", "1a", 0.9589, -0.0014, 0.4858]], "relaxed_in": "r²SCAN", "before_relaxation": {"source": "a guess, made by putting other elements into another crystal's structure, and relaxing or resizing it with learned potentials", "space_group": "P1", "cell": {"a": 6.205, "b": 6.213, "c": 20.359, "alpha": 91.08, "beta": 97.42, "gamma": 119.71}, "sites": [["Ba", "1a", 0, 0, 0], ["Ba", "1a", 0.0402, 0.4967, 0.6852], ["Ba", "1a", 0.1108, 0.0783, 0.1846], ["Ba", "1a", 0.1814, 0.0381, 0.3738], ["Ba", "1a", 0.2674, 0.6301, 0.8739], ["Ba", "1a", 0.3894, 0.1837, 0.7171], ["Ba", "1a", 0.4768, 0.7622, 0.2172], ["Ba", "1a", 0.5291, 0.7218, 0.4064], ["Ba", "1a", 0.618, 0.2943, 0.9058], ["Ba", "1a", 0.6599, 0.8083, 0.5908], ["Ba", "1a", 0.7261, 0.3667, 0.0901], ["Ba", "1a", 0.9385, 0.4373, 0.501], ["Nb", "1a", 0.2962, 0.1179, 0.5456], ["Nb", "1a", 0.3641, 0.6818, 0.0454], ["Nb", "1a", 0.7578, 0.3998, 0.2955], ["Nb", "1a", 0.8284, 0.8383, 0.7955], ["O", "1a", 0.0089, 0.5346, 0.3716], ["O", "1a", 0.0265, 0.4529, 0.9902], ["O", "1a", 0.1258, 0.8404, 0.6038], ["O", "1a", 0.1969, 0.995, 0.8272], ["O", "1a", 0.1987, 0.7961, 0.1062], ["O", "1a", 0.2371, 0.3483, 0.6018], ["O", "1a", 0.3195, 0.4113, 0.1048], ["O", "1a", 0.3652, 0.8946, 0.491], ["O", "1a", 0.4103, 0.9548, 0.9873], ["O", "1a", 0.4423, 0.3999, 0.2952], ["O", "1a", 0.4596, 0.6231, 0.7637], ["O", "1a", 0.4664, 0.3861, 0.4858], ["O", "1a", 0.5222, 0.5592, 0.985], ["O", "1a", 0.5753, 0.0628, 0.3276], ["O", "1a", 0.625, 0.2353, 0.6052], ["O", "1a", 0.7037, 0.9056, 0.0988], ["O", "1a", 0.7661, 0.9617, 0.8719], ["O", "1a", 0.8095, 0.2648, 0.2194], ["O", "1a", 0.829, 0.5235, 0.7956], ["O", "1a", 0.8848, 0.7377, 0.2637], ["O", "1a", 0.8894, 0.0157, 0.7193], ["O", "1a", 0.9609, 0.0002, 0.4865]]}}, "values": {"formation_energy_eV_per_atom": -3.081, "energy_above_hull_meV_per_atom": 0, "cohesive_energy_eV_per_atom": 6.05, "band_gap_eV": 3.91, "gap_is_direct": false, "least_direct_gap_eV": 3.93, "density_g_per_cm3": 5.86, "volume_Å3_per_atom": 17.68, "magnetic_order": "none", "dimensions_of_bonding": 3, "is_polar": true, "nearest_neighbours_Å": {"Nb–O": 1.89, "Ba–O": 2.56}, "neighbours": {"Ba1, Ba10, Ba11 and Ba12": "10 O (7 at 2.74 to 2.96 and 3 at 3.39 to 3.49 Å) [1 more O at 3.91 to 3.96 Å]", "Ba2, Ba3, Ba8 and Ba9": "6 O at 2.56 to 2.82 Å", "Ba4": "8 O (7 at 2.68 to 2.85 and 1 at 3.70 Å), 3 Nb (1 at 3.45, 1 at 3.68 and 1 at 3.75 Å) and 3 Ba (1 at 3.57, 1 at 3.67 and 1 at 3.68 Å) [1 more O at 3.82 Å]", "Ba5, Ba6 and Ba7": "7 O at 2.67 to 2.88 Å", "Nb1 and Nb2": "6 O at 2.00 to 2.03 Å [NbO₆ octahedron]", "Nb3 and Nb4": "5 O at 1.89 to 2.00 Å [NbO₅ trigonal bipyramid]", "O1": "1 Nb at 1.89 Å and 4 Ba (3 at 2.75 to 2.82 and 1 at 3.70 Å)", "O2, O3, O8, O13, O15, O16 and O22": "1 Nb at 2.00 to 2.03 Å and 5 Ba (4 at 2.56 to 2.93 and 1 at 3.39 to 3.47 Å)", "O4, O11, O14, O17, O18, O20 and O21": "1 Nb at 1.89 to 2.00 Å and 3 Ba at 2.61 to 2.80 Å", "O5, O6, O7, O9, O10, O12 and O19": "1 Nb at 1.95 to 2.02 Å and 4 Ba at 2.57 to 2.96 Å"}, "lowest_mixture_of_other_formulas": [{"formula": "Ba4Nb2O9", "space_group": "P6_3/m", "share_of_atoms": 0.789, "formation_energy_eV_per_atom": -3.145, "structure_is_from": "the Materials Project"}, {"formula": "BaO", "space_group": "Fm-3m", "share_of_atoms": 0.21, "formation_energy_eV_per_atom": -2.759, "structure_is_from": "the Materials Project"}], "energy_above_that_mixture_meV_per_atom": -17}, "measured": ["Measured on Ba6Nb2O11 (phase not stated): density 5.98 g/cm³.", "Measured on Ba6Nb2O11 (phase not stated): density 5.98 g/cm³ (given as specific gravity)."], "notes_on_the_results": {"notes": ["Through its 6 to 10 O, each Ba shares faces with 2 to 7 Ba and 0 to 3 Nb, edges with 2 to 4 Ba and 0 to 2 Nb, and corners with 2 to 9 Ba and 0 to 6 Nb. Through their 6 O, Nb1 and Nb2 each share faces with 8 Ba, and corners with 6 Ba. Through its 5 O, Nb3 shares edges with 4 Ba, and corners with 9 Ba. Through its 5 O, Nb4 shares edges with 4 Ba, and corners with 8 Ba.", "The relaxed crystal is itself among the listed phases, one built by analogy with a form of Sr₆Nb₂O₁₁.", "No moments survive from a start with parallel spins.", "The band gap is indirect, from the zone-boundary point k = (0, 0.5, −0.5) to the zone-boundary point k = (−0.5, 0.5, 0.5). The least direct gap lies at the zone-boundary point k = (−0.5, 0.5, 0.5). Here k is in the reciprocal axes of the conventional cell."]}, "run_times": {"relaxation_and_ground_state": ["The learned potential PET-MAD, first guess at the structure, which DFT may not use (38 atoms): 17 s on 4 vCPUs (AMD EPYC).", "r²SCAN single point, 2 runs (38 atoms): 29 s (16 k-points, spin-polarised) and 38 s (60 k-points) on 16 vCPUs (AMD EPYC).", "r²SCAN relaxation (38 atoms, 16 k-points, 7 steps): 29 s on 16 vCPUs (AMD EPYC).", "r²SCAN single point with band energies, 3 runs (38 atoms, 16 k-points): from 29 s (bands at 15 k-points) to 80 s (bands at 79 k-points) on 16 vCPUs (AMD EPYC), summing to 3.1 min.", "Together these used 76 vCPU-minutes."]}}